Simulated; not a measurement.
{"formula": "AgAs2", "space_group": "P2_1/c", "property": "Seebeck coefficient against doping and temperature", "of": {"carriers": "holes"}, "method": {"name": "Boltzmann equation at a constant relaxation time, on HSE06's bands with spin–orbit coupling, as our own script fitted them to its levels and r²SCAN's", "program": "The DFT code and BoltzTraP2 26.3.1", "known_error": "In our tests on 16 doped crystals with gaps under 1 eV in r²SCAN, it missed 66 measured coefficients by 20 μV/K in the median, and nine in ten by under 70."}, "notes": ["BoltzTraP2 interpolated the bands from 646 k-points that symmetry leaves distinct, and misses further points near the edges by about 4 meV.", "Each mass is that of one parabolic band with as many holes and the same conductivity or Seebeck coefficient. Those are of the holes alone, and count the undoped crystal's own among them.", "The values without an axis are for grains of all orientations side by side. In so low a symmetry the axes are the conductivity's principal ones, which are found anew at each doping and temperature.", "While one sign of carrier conducts, the coefficient depends on how the relaxation time changes with energy, and not on its length. The second set of values has scattering in proportion to the density of states, which in doped crystals missed measurements by more, nearly always falling short, and sometimes had the wrong sign.", "Doping only moves the Fermi level in the static crystal's bands, which is crude at 10²¹ per cm³. Phonon drag and polarons are left out, and whether the crystal can be so doped or so heated isn't calculated."], "caution": "Some of these results are doubtful; see the notes after them.", "structure": {"cell": {"a": 6.414, "b": 5.491, "c": 8.444, "beta": 112.67}, "sites": [["Ag", "4e", 0.152, 0.0236, 0.4173], ["As", "4e", 0.2544, 0.7284, 0.7], ["As", "4e", 0.4022, 0.1071, 0.0803]], "relaxed_in": "r²SCAN", "starting_structure": "a calculated one from the Alexandria database"}, "values": {"net_doping_per_cm3": [1e+18, 1e+19, 1e+20, 1e+21], "seebeck_coefficient_microvolt_per_K": {"300 K": [446, 260, 147, 55], "600 K": [614, 419, 244, 97], "900 K": [513, 490, 300, 127]}, "seebeck_coefficient_with_scattering_by_density_of_states_microvolt_per_K": {"300 K": [360, 172, 28, 20], "600 K": [475, 280, 112, 34], "900 K": [399, 360, 179, 54]}, "seebeck_coefficient_by_axis_microvolt_per_K": {"best conducting": {"300 K": [432, 244, 124, 62], "600 K": [593, 399, 231, 102], "900 K": [491, 482, 297, 130]}, "second": {"300 K": [451, 268, 161, 48], "600 K": [623, 428, 249, 88], "900 K": [568, 490, 298, 119]}, "third": {"300 K": [499, 315, 184, 53], "600 K": [656, 459, 266, 101], "900 K": [473, 506, 313, 135]}}, "conductivity_over_relaxation_time_1e18_per_ohm_m_s": {"300 K": [0.065, 0.65, 6.1, 53], "600 K": [0.059, 0.58, 5.6, 47], "900 K": [0.061, 0.5, 4.9, 41]}, "conductivity_over_relaxation_time_by_axis_1e18_per_ohm_m_s": {"best conducting": {"300 K": [0.11, 1.1, 8.9, 69], "600 K": [0.084, 0.83, 7.7, 62], "900 K": [0.084, 0.68, 6.5, 54]}, "second": {"300 K": [0.063, 0.62, 6.3, 58], "600 K": [0.061, 0.61, 6.1, 51], "900 K": [0.063, 0.54, 5.3, 43]}, "third": {"300 K": [0.021, 0.22, 3.1, 30], "600 K": [0.03, 0.3, 3.2, 28], "900 K": [0.038, 0.3, 2.9, 25]}}, "undoped_seebeck_coefficient_microvolt_per_K": {"600 K": -222, "900 K": -144}, "undoped_seebeck_coefficient_with_scattering_by_density_of_states_microvolt_per_K": {"600 K": -191, "900 K": -154}, "undoped_seebeck_coefficient_by_axis_microvolt_per_K": {"best conducting": {"600 K": -210, "900 K": -195}, "second": {"600 K": -41, "900 K": 24}, "third": {"600 K": -451, "900 K": -238}}, "undoped_conductivity_over_relaxation_time_1e18_per_ohm_m_s": {"600 K": 0.00081, "900 K": 0.039}, "undoped_conductivity_over_relaxation_time_by_axis_1e18_per_ohm_m_s": {"best conducting": {"600 K": 0.0011, "900 K": 0.056}, "second": {"600 K": 0.00071, "900 K": 0.033}, "third": {"600 K": 0.00062, "900 K": 0.028}}, "undoped_carriers_of_each_sign_per_cm3": {"600 K": 5400000000000000.0, "900 K": 3.1e+17}, "fermi_level_below_the_valence_band_top_eV": {"300 K": [-0.06, 0.0, 0.1, 0.27], "600 K": [-0.2, -0.08, 0.05, 0.25], "900 K": [-0.38, -0.2, -0.02, 0.22]}, "conductivity_mass_in_electron_masses": {"300 K": [0.43, 0.44, 0.46, 0.54], "600 K": [0.48, 0.48, 0.5, 0.6], "900 K": [0.56, 0.56, 0.57, 0.69]}, "seebeck_mass_in_electron_masses": {"300 K": [0.69, 0.74, 1.3, 1.9], "600 K": [1.3, 1.3, 1.5, 1.7], "900 K": [1.5, 1.5, 1.6, 1.6]}, "highest_power_factor_over_relaxation_time_1e10_W_per_m_K2_s": {"300 K": 20, "600 K": 51, "900 K": 71}, "doping_at_that_power_factor_per_cm3": {"300 K": 4e+20, "600 K": 5e+20, "900 K": 6e+20}, "seebeck_coefficient_at_that_power_factor_microvolt_per_K": {"300 K": 91, "600 K": 140, "900 K": 166}, "with_a_coefficient_of_at_least_100_microvolt_per_K": {"highest_power_factor_over_relaxation_time_1e10_W_per_m_K2_s": {"300 K": 20}, "doping_at_that_power_factor_per_cm3": {"300 K": 3e+20}, "seebeck_coefficient_at_that_power_factor_microvolt_per_K": {"300 K": 101}}, "gap_of_these_bands_eV": 0.95}, "ground_state": {"method": "r²SCAN", "program": "dft", "energy_above_hull_meV_per_atom": 33, "magnetic_order": "none"}, "notes_on_the_results": {"notes": ["The bands are r²SCAN's, corrected by a fit to HSE06's own levels at 38 k-points. Near the edges the fit misses a point that is left out of it by about 6 meV, on average.", "The bands have a gap of 0.95 eV, against a gap of 0.56 eV in r²SCAN with spin–orbit coupling. HSE06 was made self-consistent on a thin k-mesh, which can widen a narrow gap by about 0.05 eV.", "Within 0.3 eV of their top, the valence bands have maxima at the zone-boundary point k = (0.5, 0, 0) (one valley), at Γ (one valley, 0.10 eV lower) and at a point near k = (0.12, 0.35, −0.05) (4 valleys, 0.11 eV lower). Here k is in the reciprocal axes of the conventional cell. Valleys with a barrier of under 15 meV between them count as one.", "The undoped crystal's own electrons and holes change the coefficient by 10 μV/K or more up to 10¹⁸ per cm³ at 900 K, and the second set's often at heavier doping and lower temperature too. Those values hang on the gap, and on giving electrons and holes the same relaxation time.", "The undoped values hang on the gap, and the coefficient above all on the assumption that electrons and holes have the same relaxation time. At 600 K they hold only for a perfect crystal, since a real one's defects can outnumber so few carriers. At 300 K the gap is too wide for the sums to give them.", "The highest power factor is sought among the dopings of 10¹⁷ to 10²¹ per cm³ that give the coefficient the carriers' own sign, and leave the Fermi level within 0.5 eV of the gap. At 300 K its coefficient is under 100 μV/K in size, so the carriers' own conduction of heat would leave a poor thermoelectric.", "The remaining notes are on the crystal's structure and ground state.", "At its size, the gap in r²SCAN is typically 20 to 40% too narrow, by our tests, and can be under half the real one."]}, "run_times": {"this_property": ["r²SCAN+SOC single point with band energies, 12 runs (12 atoms, 72 k-points): from 30 s (bands at 8 k-points) to 66 s (bands at 67 k-points) on 16 vCPUs (Intel Xeon), summing to 9.9 min.", "Gaussian-process model of a hybrid's correction to the bands, 3 runs: 1 to 2 s each on 4 vCPUs (AMD EPYC), summing to 5 s.", "HSE06+SOC single point with band energies, 4 runs (12 atoms, 18 k-points, light settings): from 63 s to 2.8 min (both of those: bands at 9 k-points) on 32 vCPUs, summing to 6.9 min.", "BoltzTraP2, band interpolation and Boltzmann transport (12 atoms, 8 bands, 646 irreducible k-points): 19 s on 4 vCPUs (AMD EPYC).", "BoltzTraP2, band interpolation and search for valleys (12 atoms, 8 bands, 646 irreducible k-points): 16 s on 4 vCPUs (AMD EPYC).", "Together these used 6.4 vCPU-hours."]}}